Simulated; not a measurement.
{"formula": "IOF3", "space_group": "P2_12_12_1", "property": "quasiparticle band gap", "method": {"name": "G₀W₀ from r²SCAN, without phonons or spin–orbit coupling, but for the values that name the coupling", "program": "dft", "known_error": "In our tests on 25 oxides such as SnO₂, CaO and LaAlO₃, G₀W₀ from r²SCAN missed 12 measured band gaps by 0.4 eV on average, either way, and lay 0.3 above 13 edges of absorption."}, "notes": ["For the gap with spin–orbit coupling, each band edge is moved as the coupling moves it in r²SCAN.", "Excitons absorb light below this gap: by some tens of meV in a covalent semiconductor, by up to several tenths of an eV in an oxide, and by 1 to 4 eV where molecular ions or separate groups, such as NO₂⁻ or VO₄³⁻, hold them.", "The DFT code gives the quasiparticle levels, and our own scripts extrapolate them in plane waves and k-points and interpolate them onto a denser mesh of k-points.", "Coordinates of k are in the reciprocal axes of the conventional cell."], "caution": "The crystal's structure or ground state is in some doubt; see the notes after the results.", "structure": {"cell": {"a": 4.954, "b": 5.37, "c": 11.132}, "sites": [["I", "4a", 0.1563, 0.0667, 0.0903], ["O", "4a", 0.1854, 0.6578, 0.5315], ["F", "4a", 0.0335, 0.2813, 0.2197], ["F", "4a", 0.038, 0.0081, 0.6839], ["F", "4a", 0.1787, 0.1222, 0.4611]], "relaxed_in": "r²SCAN+rVV10", "starting_structure": "a calculated one from the Materials Project"}, "values": {"band_gap_eV": 6.35, "gap_type": "indirect, but nearly direct", "valence_top_at": "Γ", "conduction_bottom_at": "near k = (0.22, 0, 0)", "least_direct_gap_eV": 6.4, "least_direct_gap_at": "near k = (0.17, 0, 0)", "numerical_error_eV": 0.1, "quasiparticle_weight_at_valence_top": 0.79, "quasiparticle_weight_at_conduction_bottom": 0.82, "gap_between_the_same_states_in_r²SCAN_eV": 3.98, "gap_between_the_same_states_with_bare_exchange_eV": 12.1, "band_gap_with_spin_orbit_eV": 6.02, "least_direct_gap_with_spin_orbit_eV": 6.08}, "ground_state": {"method": "r²SCAN+rVV10", "program": "dft", "energy_above_hull_meV_per_atom": 6, "band_gap_eV": 3.97, "band_gap_with_spin_orbit_eV": 3.65, "magnetic_order": "none"}, "notes_on_the_results": {"notes": ["G₀W₀ starts from r²SCAN without rVV10, whose gap on this structure is 3.98 eV.", "At their nearest, the two edges' k-points lie 0.28 Å⁻¹ apart.", "On 18 k-points, with the screening and the empty bands cut off at 100 eV, G₀W₀'s gap is an unconverged 5.98 eV. Extrapolating the mesh, from 8 and 18 points, changes that by −0.02 eV. Extrapolating the basis, by runs with harder PAW files and cutoffs of up to 260 eV on a coarser mesh, and by a remainder that is fitted to higher cutoffs in small cells, changes it by +0.38 eV. An edge lies between the mesh's points, where the correction is interpolated. The numerical error is about ±0.10 eV, mostly from the basis.", "The remaining notes are on the crystal's structure and ground state.", "Learned potentials relaxed some other structures of this formula and put them higher, and DFT didn't calculate them, so one may still be lower."]}, "run_times": {"this_property": ["G₀W₀@r²SCAN quasiparticle energies with their ground state, 3 runs (20 atoms): from 33 s (4 k-points, 760 bands, 100 eV screening cutoff) to 1.8 min (8 k-points, 760 bands, 100 eV screening cutoff) on 4 vCPUs (Intel Xeon), summing to 3.5 min.", "G₀W₀@r²SCAN quasiparticle energies with their ground state, 2 runs (20 atoms): 50 s (18 k-points, 760 bands, 100 eV screening cutoff) and 93 s (4 k-points, 1,513 bands, 165 eV screening cutoff) on 16 vCPUs (Intel Xeon).", "G₀W₀@r²SCAN quasiparticle energies with their ground state (20 atoms, 4 k-points, 2,907 bands, 260 eV screening cutoff): 2.9 min on 60 vCPUs (Intel Xeon).", "r²SCAN+rVV10 single point with band energies, 2 runs (20 atoms, 32 k-points): 15 s (bands at 3 k-points) and 17 s (bands at 8 k-points) on 4 vCPUs (Intel Xeon).", "r²SCAN single point, 2 runs (20 atoms): 19 s (32 k-points) and 32 s (144 k-points) on 4 vCPUs (AMD EPYC).", "r²SCAN single point with band energies (20 atoms, 32 k-points, bands at 73 k-points): 17 s on 16 vCPUs (AMD EPYC).", "r²SCAN single point with band energies (20 atoms, 32 k-points, bands at 12 k-points): 24 s on 4 vCPUs (AMD EPYC).", "r²SCAN+SOC single point with band energies (20 atoms, 32 k-points, with a search for the band edges over many further k-points): 14 s on 16 vCPUs (AMD EPYC).", "r²SCAN single point with band energies (20 atoms, 32 k-points, bands at 3 k-points): 27 s on 4 vCPUs (Intel Xeon).", "Together these used 4.1 vCPU-hours."]}}